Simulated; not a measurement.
{"formula": "K3CrO4", "space_group": "Fmm2", "property": "dielectric response", "method": {"name": "r²SCAN+U (U = 1 eV on Cr) finite displacements for the vibrations and the Born charges, by forces and Berry phases, and HSE06 perturbation theory for the electronic permittivity, at 0 K, in its magnetic order", "program": "dft", "known_error": "In our tests of this method on magnetic insulators in which HSE06 gave a value, most of them with a U, the electronic permittivity was typically 5% from the measured one (12 crystals, whose mean errors reached 10%), and the static one typically 7% (15, many measured at room temperature, whose mean errors reached 21%)."}, "notes": ["Perturbation theory here doesn't take r²SCAN with spin, so the electronic permittivity is HSE06's, on the same structure.", "The indices and the reflectance, at normal incidence, hold well below the gap and above the vibrations, and the polarisability is by Clausius and Mossotti's relation. A single permittivity is a mean over directions, and the single index and the reflectance follow from the mean electronic permittivity. The principal indices are listed lowest first, and the birefringence is their spread.", "Tensors have x along a and y in the plane of a and b, and a Born tensor is that of the atom at its site's listed position, with a row for each direction of the field. An element's sites are numbered in the structure's order.", "The listed frequencies are harmonic, at Γ and transverse, with each degenerate set given once. Stability away from Γ wasn't calculated.", "The static permittivity is for a cell that keeps its shape, so it leaves out any part from a piezoelectric strain.", "The remaining notes are on the crystal's structure and ground state.", "r²SCAN+U can choose the wrong magnetic order, or give one to a crystal that really has none."], "caution": "Some of these results are doubtful; see the notes after them.", "structure": {"cell": {"a": 8.024, "b": 10.095, "c": 6.81}, "sites": [["K", "4a", 0, 0, 0], ["K", "8b", 0.25, 0.25, 0.156], ["Cr", "4a", 0, 0, 0.4997], ["O", "8c", 0, 0.1479, 0.3751], ["O", "8d", 0.1714, 0, 0.6464]], "relaxed_in": "r²SCAN+U (U = 1 eV on Cr)", "starting_structure": "a calculated one from the Materials Project"}, "values": {"static_permittivity": 8.45, "electronic_permittivity": 2.73, "ionic_permittivity": 5.72, "refractive_index": 1.65, "principal_refractive_indices": [1.642, 1.646, 1.666], "birefringence": 0.024, "reflectance_below_the_gap": 0.06, "electronic_polarisability_Å3_per_formula_unit": 12.0, "static_permittivity_tensor": [[6.58, 0, 0], [0, 9.52, 0], [0, 0, 9.26]], "electronic_permittivity_tensor": [[2.7, 0, 0], [0, 2.78, 0], [0, 0, 2.71]], "born_charges_e": [{"site": "K1", "mean": 1.23, "tensor": [[1.24, 0, 0], [0, 0.98, 0], [0, 0, 1.46]]}, {"site": "K2", "mean": 1.19, "tensor": [[1.16, -0.22, 0], [-0.01, 1.38, 0], [0, 0, 1.03]]}, {"site": "Cr", "mean": 3.18, "tensor": [[2.89, 0, 0], [0, 3.23, 0], [0, 0, 3.44]]}, {"site": "O1", "mean": -1.74, "tensor": [[-1.08, 0, 0], [0, -2.44, 0.86], [0, 0.94, -1.72]]}, {"site": "O2", "mean": -1.65, "tensor": [[-2.14, 0, -0.8], [0, -1.05, 0], [-0.86, 0, -1.75]]}], "infrared_active_frequencies_cm-1": [73, 89, 118, 130, 139, 153, 159, 170, 196, 250, 290, 326, 376, 399, 713, 773, 801, 809], "permittivity_that_each_adds": [1.63, 0.75, 0.02, 0.54, 0.05, 1.09, 0.05, 0.34, 0.19, 0.28, 0.0, 0.13, 0.06, 0.04, 0.21, 0.2, 0.14, 0.01], "other_optical_frequencies_cm-1": [141, 230, 308], "highest_polar_longitudinal_frequency_cm-1": 866}, "ground_state": {"method": "r²SCAN+U", "program": "dft", "energy_above_hull_meV_per_atom": 43, "magnetic_order": "antiferromagnetic", "kind_of_order_is_decided_in_this_method": false}, "notes_on_the_results": {"notes": ["Of the 5.72 that the ions add to the mean permittivity, 1.63 comes from the vibration at 73 cm⁻¹ (kinetic energy 72% K and 18% O), 1.09 from that at 153 cm⁻¹ (67% K and 25% O) and 0.75 from that at 89 cm⁻¹ (81% K and 10% O). The polar vibrations' mean frequency, weighted by what each adds and taken over inverse squares, is 106 cm⁻¹.", "The lowest optical vibration's kinetic energy is 72% K and 18% O, and the highest one's 98% O.", "Where the gap without exact exchange is narrow or closed, as it is here, HSE06's electronic permittivity can be far off.", "For comparison, the crystal was relaxed again and calculated wholly in PBEsol, with a U of 2.8 eV on Cr. Its volume there is 1.0% smaller. Its gap on the k-mesh is then 0.67 eV. That gives a mean electronic permittivity of 3.03 and a static one of 9.97, with the lowest vibration at 65 cm⁻¹. That relaxation, and any run in PBEsol with phonons or Berry phases, count in this record's times, but not in its values.", "The remaining notes are on the crystal's structure and ground state.", "The crystal's relaxation began in space group I-42m with 8 atoms in the primitive cell, and didn't keep that symmetry.", "The crystal lies 43 meV per atom above another structure of this formula, one from Alexandria in space group Pnma.", "The magnetic order is undecided, since the lowest states are too close to rank with confidence.", "The pattern of the opposed spins is in doubt, since the order that was lowest in rougher runs seems to lack a change of structure by which the ground state gained. The gap depends on the order: in r²SCAN+U and on the same k-points, another state, with a net moment of 1.0 μB per formula unit, has a gap that is 0.24 eV narrower.", "In our tests on oxides of tetravalent or pentavalent Cr, so narrow a gap in r²SCAN with a U was typically a quarter of HSE06's. So it may be several times too narrow, though the only one that we could set against measurement was too wide."]}, "run_times": {"this_property": ["r²SCAN+U finite-difference Γ-point phonons with their ground state (16 atoms, 96 k-points, spin-polarised): 4.6 min on 16 vCPUs (AMD EPYC).", "r²SCAN+U single point with Berry-phase polarisation, 19 runs (16 atoms, 180 k-points, spin-polarised): 15 to 60 s each on 16 vCPUs (AMD EPYC), summing to 12 min.", "HSE06 single point (16 atoms, 32 k-points, spin-polarised): 3.5 min on 16 vCPUs (AMD EPYC).", "HSE06 DFPT permittivity and Born charges with their ground state (16 atoms, 32 k-points, further k-points of its own for the field's response, spin-polarised): 3.0 min on 32 vCPUs (AMD EPYC).", "PBEsol+U single point, 6 runs (16 atoms, spin-polarised): from 9 s (3×3×3 k-mesh, light settings) to 29 s (144 k-points) on 4 vCPUs (AMD EPYC), summing to 95 s.", "PBEsol+U search for the lowest filling of the orbitals, 2 runs (16 atoms, 16 k-points, spin-polarised, light settings): 8 to 40 s each on 4 vCPUs (AMD EPYC).", "PBEsol+U relaxation (16 atoms, 72 k-points, spin-polarised, 5 steps): 13 s on 16 vCPUs (AMD EPYC).", "PBEsol+U single point with band energies, 2 runs (16 atoms, 144 k-points, spin-polarised): 14 s (bands at 34 k-points) and 19 s (bands at 110 k-points) on 16 vCPUs (AMD EPYC).", "PBEsol+U DFPT Γ-point phonons, permittivity and Born charges with their ground state (16 atoms, 96 k-points, further k-points of its own for the field's response, spin-polarised): 99 s on 16 vCPUs (AMD EPYC).", "Together these used 7.7 vCPU-hours."]}}